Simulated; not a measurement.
{"formula": "YPdGa2", "space_group": "Cmcm", "property": "Bader charges", "method": {"name": "r²SCAN, with Bader's analysis of the density", "program": "our DFT code", "known_error": "In our tests on over 100 crystals, our DFT code's and VASP's mean charges of an element differed by 0.01 e in the median, and by about 0.3 e at most, in perchlorates, where our DFT code's match a calculation with all the electrons."}, "notes": ["A Bader charge is not an oxidation state: in a salt it's usually smaller, and in an alloy it also counts how the atoms share the space.", "Our own script averages the atoms' charges, and gives any maximum of the density on a bond between two like atoms of a non-metal or metalloid to those atoms.", "Electrons between the atoms, as in an electride, count as an atom's unless the density has a maximum there."], "structure": {"cell": {"a": 4.407, "b": 10.122, "c": 6.573}, "sites": [["Y", "4c", 0, 0.0885, 0.25], ["Pd", "4c", 0, 0.7988, 0.25], ["Ga", "8f", 0, 0.3725, 0.0549]], "relaxed_in": "r²SCAN", "starting_structure": "a calculated one from the Materials Project"}, "values": {"mean_charges_e": {"Y": 1.68, "Pd": -1.17, "Ga": -0.26}, "mean_basin_volumes_Å3": {"Y": 15.4, "Pd": 21.7, "Ga": 18.1}}, "ground_state": {"method": "r²SCAN", "program": "our DFT code", "energy_above_hull_meV_per_atom": 0, "magnetic_order": "none"}, "run_times": {"this_property": ["Our DFT code, r²SCAN single point with Bader charges (8 atoms, 600 k-points): 15 s on 4 vCPUs (AMD EPYC)."]}}